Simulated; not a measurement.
{"formula": "NaCuH3", "space_group": "P-1", "property": "Bader charges", "method": {"name": "r²SCAN, with Bader's analysis of the density", "program": "our DFT code", "known_error": "In our tests on over 100 crystals, our DFT code's and VASP's mean charges of an element differed by 0.01 e in the median, and by about 0.3 e at most, in perchlorates, where our DFT code's match a calculation with all the electrons."}, "notes": ["Sites are numbered by element in the order of the structure's list, and are given only where an element's atoms differ by 0.05 e or more.", "A Bader charge is not an oxidation state: in a salt it's usually smaller, and in an alloy it also counts how the atoms share the space.", "Our own script averages the atoms' charges, and gives any maximum of the density on a bond between two like atoms of a non-metal or metalloid to those atoms.", "The remaining notes are on the crystal's structure and ground state.", "The gap in r²SCAN is typically 20 to 30% too narrow, by our tests."], "structure": {"cell": {"a": 4.574, "b": 5.525, "c": 5.565, "alpha": 81.69, "beta": 76.91, "gamma": 77.38}, "sites": [["Na", "1a", 0, 0, 0], ["Na", "1h", 0.5, 0.5, 0.5], ["Cu", "2i", 0.2511, 0.0196, 0.4762], ["H", "2i", 0.0416, 0.4794, 0.0527], ["H", "2i", 0.0834, 0.8102, 0.3886], ["H", "2i", 0.4638, 0.8634, 0.7]], "relaxed_in": "r²SCAN", "starting_structure": "a calculated one from the Alexandria database"}, "values": {"mean_charges_e": {"Na": 0.85, "Cu": 0.14, "H": -0.33}, "charges_of_unlike_sites_e": {"H1": -0.03, "H2": -0.49, "H3": -0.48}, "mean_basin_volumes_Å3": {"Na": 11.1, "Cu": 19.1, "H": 11.8}}, "ground_state": {"method": "r²SCAN", "program": "our DFT code", "energy_above_hull_meV_per_atom": 49, "magnetic_order": "none"}, "run_times": {"this_property": ["Our DFT code, r²SCAN single point with Bader charges (10 atoms, 288 k-points): 7 s on 16 vCPUs (Intel Xeon)."]}}